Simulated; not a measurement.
{"formula": "Sc3Al5O12", "space_group": "Ia-3d", "property": "electric field gradients and quadrupole couplings", "method": {"name": "r²SCAN", "program": "dft", "known_error": "In our tests on 74 crystals, 83 quadrupole couplings of various elements lay typically 10% from the measured ones, and within 25% four times in five, though small ones can be far off."}, "notes": ["The gradients are for atoms at rest. Vzz is the tensor's principal value of largest size. A coupling is the size of eQVzz/h, for the isotope's tabulated quadrupole moment Q (Stone, IAEA, INDC(NDS)-0833, 2021). A site's number counts its element's sites in the structure's order.", "The remaining notes are on the crystal's structure and ground state.", "The gap in r²SCAN is typically 20 to 30% too narrow, by our tests."], "caution": "Some of these results are doubtful; see the notes after them.", "structure": {"cell": {"a": 11.671}, "sites": [["Sc", "24c", 0.125, 0, 0.25], ["Al", "16a", 0, 0, 0], ["Al", "24d", 0.375, 0, 0.25], ["O", "96h", 0.0273, 0.0547, 0.6508]], "relaxed_in": "r²SCAN", "starting_structure": "a calculated one from the Alexandria database"}, "values": {"sites": {"Sc": {"Vzz_1e21_V_per_m2": -2.46, "asymmetry": 0.93, "isotope": "45Sc", "quadrupole_coupling_size_MHz": 13.1, "highest_NQR_line_MHz": 2.54}, "Al1": {"Vzz_1e21_V_per_m2": -0.6, "asymmetry": 0.0, "Vzz_axis": "along ⟨111⟩", "isotope": "27Al", "quadrupole_coupling_size_MHz": 2.13, "highest_NQR_line_MHz": 0.639}, "Al2": {"Vzz_1e21_V_per_m2": -1.74, "asymmetry": 0.0, "Vzz_axis": "along ⟨100⟩", "isotope": "27Al", "quadrupole_coupling_size_MHz": 6.18, "highest_NQR_line_MHz": 1.86}, "O": {"Vzz_1e21_V_per_m2": -1.11, "asymmetry": 0.55, "isotope": "17O", "quadrupole_coupling_size_MHz": 0.684, "highest_NQR_line_MHz": 0.195}}}, "ground_state": {"method": "r²SCAN", "program": "dft", "energy_above_hull_meV_per_atom": 27, "magnetic_order": "none"}, "notes_on_the_results": {"notes": ["By Löwdin's projections, Al1's p orbital along the axis of Vzz holds 0.45 electrons, and the two across it 0.42 each on average; Al2's p orbital along the axis of Vzz holds 0.45 electrons, and the two across it 0.40 each on average. These counts move charge from anions to cations, so they compare only between sites with like neighbours, and to about 0.03 electron. In our tests an imbalance of under 0.2 electron followed the gradient poorly.", "Where the asymmetry is near 1, Vzz's sign and axis say little."]}, "run_times": {"this_property": ["r²SCAN single point with electric field gradients (80 atoms, 4×4×4 k-mesh): 16 s on 16 vCPUs (AMD EPYC).", "r²SCAN single point (80 atoms, 4×4×4 k-mesh): 25 s on 16 vCPUs (AMD EPYC).", "Together these used 11 vCPU-minutes."]}}